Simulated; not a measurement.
{"formula": "CaSiO3", "space_group": "C2/c", "property": "point defect", "of": {"defect": "P on Si's site", "site": ["Si", "4e", 0, 0.8407, 0.25]}, "method": {"name": "DD-RSH-CAM supercell at one k-point, with the atoms held where r²SCAN left them after a search in PBEsol, and corrected for its size", "program": "VASP 6.6.1, with our DFT code for the band gap and the permittivities, and pydefect 0.10.1 for the correction", "known_error": "Seventeen donors' levels were 0.19 eV from measured ones on average, but the six deeper than 0.1 eV were 0.4 off and the worst 1.7."}, "notes": ["VASP then ran DD-RSH-CAM on four of the defect's structures and on the perfect cell, with the atoms held. Those are the states that were stable in r²SCAN or might become so, and the hybrid hasn't tested any other charge. The valence-band top is the perfect cell's highest level, moved by r²SCAN's step from its k-point to the true top, and the gap of 8.9 eV is DD-RSH-CAM's by our DFT code. DD-RSH-CAM's share of exact exchange falls from 100% at short range to 37% at long range, which is the inverse of the crystal's electronic permittivity, and is half way between at 0.3 Å.", "Only the nearest neighbours are listed, so longer bonds may be left out.", "In our tests on nine oxides of Zn, Cd or main-group metals, DD-RSH-CAM's gap was always wider than the measured one, by 0.7 eV on average. So this gap may be too wide, and levels may lie nearer one edge or both than is given.", "The remaining notes are on the crystal's structure and ground state.", "A real form can lie above another if it is made at high pressure or temperature. DFT can also misrank two forms, as r²SCAN puts rutile above anatase, and hcp Co above bcc.", "The gap in r²SCAN is typically 20 to 30% too narrow, by our tests."], "caution": "Some of these results are doubtful; see the notes after them.", "values": {"host_band_gap_eV": 8.92, "stable_charges": [1, -1], "transition_levels": [{"charges": "+1/-1", "above_valence_band_eV": 6.76, "below_conduction_band_eV": 2.15}]}, "structure": {"cell": {"a": 11.806, "b": 6.846, "c": 10.513, "beta": 111.26}, "sites": [["Ca", "4c", 0.25, 0.25, 0], ["Ca", "8f", 0.0869, 0.2407, 0.499], ["Si", "4e", 0, 0.8407, 0.25], ["Si", "8f", 0.1281, 0.4528, 0.2447], ["O", "4e", 0, 0.3581, 0.25], ["O", "8f", 0.0499, 0.0558, 0.8948], ["O", "8f", 0.1116, 0.3061, 0.7477], ["O", "8f", 0.1277, 0.4043, 0.096], ["O", "8f", 0.2293, 0.3989, 0.3876]], "relaxed_in": "r²SCAN", "starting_structure": "a measured one from the Crystallography Open Database"}, "ground_state": {"method": "r²SCAN", "program": "our DFT code", "energy_above_hull_meV_per_atom": 17, "magnetic_order": "none"}, "notes_on_the_results": {"notes": ["Charges from +1 to −1 were calculated, in a supercell of 90 atoms whose images lie 10.5 Å apart. There, at one mean-value k-point, away from Γ, VASP relaxed 13 defect structures with PBEsol, and then, with r²SCAN, the best at each charge that the defect held. A relaxation stops, often at its first step in the second functional, once it is predicted to gain under 4 meV more in the first or 8 meV in the second, and that gain is counted. One that runs out of steps may have up to 50 meV left. The size correction (after Kumagai and Oba) uses a static permittivity of 7.6 to 10.4 by axis. Of two sites it is on the one that is lowest at a charge of +1, by 0.08 eV in PBEsol. Its other charges were started only there, and on another site its levels may differ.", "As the Fermi level rises through the gap, the defect's charge goes from +1 to −1. (+1/−1) lies 6.76 eV above the valence-band top and 2.15 eV below the conduction-band bottom. It takes more than one electron at once (negative U), and there the charge 0 lies 1.48 eV higher.", "Counting from the valence-band top, the study from r²SCAN's energies, in HSE06's gap of 6.5 eV, has (+1/−1) at 4.78 eV. That puts (+1/−1) 1.76 eV below HSE06's conduction-band bottom.", "At a charge of +1, it has 4 O at 1.50 to 1.58 Å, where Si had 4 O at 1.59 to 1.66 Å. At a charge of −1, it has 3 O at 1.57 to 1.70 Å, where Si had 4 O at 1.59 to 1.66 Å (of which 1 O is now 3.22 Å away), and lies 1.1 Å off the site.", "At a charge of −1, DD-RSH-CAM leaves a force of 1.1 eV/Å, net of any in the perfect cell, on an atom, so that state might gain up to some tenths of an eV by relaxing.", "The remaining notes are on the crystal's structure and ground state.", "The crystal lies 17 meV per atom above another structure of this formula, a measured one (COD 9005777) in space group P-1."]}, "run_times": {"this_property": ["Our DFT code, r²SCAN DFPT permittivity and Born charges with their ground state (30 atoms, 24 k-points, further k-points of its own for the field's response): 26 s on 16 vCPUs (AMD EPYC).", "Our DFT code, RPA@r²SCAN dielectric matrix at one q-point with its ground state (30 atoms, 3 k-points, 1,652 empty bands, 150 eV screening cutoff): 56 s on 16 vCPUs (AMD EPYC).", "Our DFT code, DD-RSH-CAM single point (30 atoms, 15 k-points): 90 s on 16 vCPUs (Intel Xeon 6975P-C).", "Our DFT code, DD-RSH-CAM's screened stand-in single point with band energies (30 atoms, 15 k-points, bands at 1 k-point): 94 s on 16 vCPUs (AMD EPYC).", "Our DFT code, r²SCAN single point (30 atoms, 24 k-points): 11 s on 4 vCPUs (AMD EPYC).", "Our DFT code, HSE06 single point with band energies (30 atoms, 15 k-points, bands at 1 k-point): 64 s on 16 vCPUs (AMD EPYC).", "Our DFT code, r²SCAN single point with band energies (30 atoms, 63 k-points, bands at 4 k-points): 11 s on 16 vCPUs (AMD EPYC).", "Our DFT code, r²SCAN DFPT Γ-point phonons, permittivity and Born charges with their ground state (30 atoms, 24 k-points, further k-points of its own for the field's response): 6 s on one H100 GPU.", "pydefect, finite-size charge corrections, 17 runs: 2 to 3 s each on 4 vCPUs (AMD EPYC), summing to 42 s.", "Its runs, timed or not, include those on the perfect crystal, and the semilocal search for the defect's structures."]}}